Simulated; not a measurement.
{"formula": "Ba3Au4", "space_group": "Cmcm", "property": "Mössbauer parameters", "of": {"nucleus": "197Au"}, "method": {"name": "r²SCAN", "program": "dft", "known_error": "Those of linear gold(I) were 11 to 38% too small, and those of square-planar gold(III) up to 1.9 mm/s off, most of all where the measured one is near zero."}, "notes": ["Spin–orbit coupling is left out, which can move the gradients at and beside Au. In our tests it moved some heavy elements' by next to nothing, and Bi's in Bi₂Se₃ by over half.", "The line was fitted to shifts from −1.47 to +2.45 mm/s, so one outside that range may be further off."], "caution": "The crystal's structure or ground state is in some doubt; see the notes after the results.", "structure": {"cell": {"a": 4.523, "b": 11.692, "c": 16.266}, "sites": [["Ba", "4c", 0, 0.0571, 0.25], ["Ba", "8f", 0, 0.3283, 0.0961], ["Au", "4a", 0, 0, 0], ["Au", "4c", 0, 0.7714, 0.25], ["Au", "8f", 0, 0.3887, 0.6021]], "relaxed_in": "r²SCAN", "starting_structure": "a calculated one from the Alexandria database"}, "values": {"sites": {"Au1": {"isomer_shift_mm_per_s": null, "quadrupole_splitting_mm_per_s": 3.01, "Vzz_1e21_V_per_m2": 26.2, "asymmetry": 0.73, "Vzz_axis": "at 88° to its shortest bond (to Au)"}, "Au2": {"isomer_shift_mm_per_s": null, "quadrupole_splitting_mm_per_s": 1.31, "Vzz_1e21_V_per_m2": 11.8, "asymmetry": 0.54, "Vzz_axis": "along a"}, "Au3": {"isomer_shift_mm_per_s": null, "quadrupole_splitting_mm_per_s": 2.5, "Vzz_1e21_V_per_m2": 23.5, "asymmetry": 0.16, "Vzz_axis": "at 87° to its shortest bond (to Au)"}}}, "ground_state": {"method": "r²SCAN", "program": "dft", "energy_above_hull_meV_per_atom": 40, "magnetic_order": "none"}, "notes_on_the_results": {"notes": ["The parameters are for atoms at rest. Velocities are for the γ ray of 77.3 keV. The splitting has the sign of eQVzz, for the ground level's tabulated quadrupole moment Q of +547 mb (Stone, IAEA, INDC(NDS)-0833, 2021). A site's number counts its element's sites in the structure's order.", "At Au1 the isomer shift comes out as +5.22 mm/s.", "At Au2 the isomer shift comes out as +7.03 mm/s.", "At Au3 the isomer shift comes out as +6.79 mm/s.", "By Löwdin's projections in the DFT code, Au1's d orbitals hold 9.75 electrons, and dxy + dx²−y² − (dxz + dyz)/2 − dz² is +0.01, with z along the axis of Vzz; Au2's d orbitals hold 9.71 electrons, and dxy + dx²−y² − (dxz + dyz)/2 − dz² is 0.00, with z along the axis of Vzz; Au3's d orbitals hold 9.72 electrons, and dxy + dx²−y² − (dxz + dyz)/2 − dz² is +0.02, with z along the axis of Vzz. These counts move charge from anions to cations, so they compare only between sites with like neighbours, and to about 0.03 electron. A positive imbalance makes Vzz more positive, but uneven p orbitals, which aren't counted, often outweigh it.", "The isomer shift is against a source in Pt, from the density at the nucleus by a straight line that is fitted to the measured shifts of 12 sites. It misses those by nearly a fifth of their range, so the shift isn't given as a value.", "The remaining notes are on the crystal's structure and ground state.", "Another structure of this formula, one built by analogy with a form of Ba₃PdAu₃, in space group Immm, lies 38 meV per atom below the crystal."]}, "run_times": {"this_property": ["r²SCAN single point with electric field gradients (14 atoms, 480 k-points): 2.4 min on 4 vCPUs (Intel Xeon).", "r²SCAN single point with electric field gradients on a coarser k-mesh as a check (14 atoms, 288 k-points): 97 s on 4 vCPUs (Intel Xeon).", "r²SCAN single point (14 atoms, 288 k-points): 29 s on 16 vCPUs (Intel Xeon).", "Together these used 24 vCPU-minutes."]}}